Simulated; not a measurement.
{"formula": "CrMnIrSi", "space_group": "F-43m", "property": "plasma frequency and Fermi velocity", "method": {"name": "r²SCAN", "program": "The DFT code and BoltzTraP2 26.3.1", "known_error": "In our tests on 28 metals, its plasma frequencies missed the measured ones by 13% in the median and were mostly too high, most of all in the magnets Fe and FeSn, at 1.7 and 2.6 times the measured."}, "notes": ["BoltzTraP2 interpolated the bands from 145 irreducible k-points. The sums over the Fermi surface are at 300 K, without spin–orbit coupling. The plasma frequency is Drude's, unscreened. All electrons are taken to have one mean free path λ, which isn't calculated. Correlations that make electrons heavier are left out.", "These are the figures of the magnetic order that is given, and can change much with that order.", "The remaining notes are on the crystal's structure and ground state.", "r²SCAN puts the magnetic metals Cr, Fe and Co too low in energy beside many of their compounds, so one that has been made can seem unstable, most of all where that element is among its competing phases.", "r²SCAN can give a metal moments that are too large, or that the real one lacks, and can choose the wrong order."], "structure": {"cell": {"a": 5.889}, "sites": [["Cr", "4a", 0, 0, 0], ["Mn", "4c", 0.25, 0.25, 0.25], ["Ir", "4b", 0.5, 0.5, 0.5], ["Si", "4d", 0.75, 0.75, 0.75]], "relaxed_in": "r²SCAN", "starting_structure": "a calculated one from the Open Quantum Materials Database"}, "values": {"plasma_frequency_eV": 1.68, "rms_fermi_velocity_1e5_m_per_s": 1.8, "resistivity_times_mean_free_path_1e-16_ohm_m2": 41.0, "spin_polarisation_of_current_percent": 100}, "ground_state": {"method": "r²SCAN", "program": "dft", "energy_above_hull_meV_per_atom": 71, "magnetic_order": "ferrimagnetic"}, "notes_on_the_results": {"notes": ["The mean plasma frequency is 1.68 eV for the majority spin and 0.00 eV for the minority spin, which add in squares. In these sums the two spins have 0.42 and 0.00 states per eV and atom. With one relaxation time, the current's spin polarisation is 100%, in favour of the majority spin."]}, "run_times": {"this_property": ["r²SCAN single point with band energies, 3 runs (4 atoms, 16×16×16 k-mesh, spin-polarised): from 17 s (bands at 145 k-points) to 28 s (bands at 320 k-points) on 4 vCPUs (AMD EPYC), summing to 63 s.", "BoltzTraP2, band interpolation and Boltzmann transport, 2 runs (4 atoms, 8 bands): 6 s (56 irreducible k-points) and 6 s (145 irreducible k-points) on 4 vCPUs (AMD EPYC).", "Together these used 5.0 vCPU-minutes."]}}